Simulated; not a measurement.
{"formula": "NiRuAl2", "space_group": "P4/mmm", "property": "Bader charges", "method": {"name": "r²SCAN, with Bader's analysis of the density", "program": "our DFT code", "known_error": "In our tests on over 100 crystals, our DFT code's and VASP's mean charges of an element differed by 0.01 e in the median, and by about 0.3 e at most, in perchlorates, where our DFT code's match a calculation with all the electrons."}, "notes": ["A Bader charge is not an oxidation state: in a salt it's usually smaller, and in an alloy it also counts how the atoms share the space.", "Our own script averages the atoms' charges, and gives any maximum of the density on a bond between two like atoms of a non-metal or metalloid to those atoms.", "Electrons between the atoms, as in an electride, count as an atom's unless the density has a maximum there."], "structure": {"cell": {"a": 2.978, "c": 5.678}, "sites": [["Ni", "1a", 0, 0, 0], ["Ru", "1b", 0, 0, 0.5], ["Al", "2h", 0.5, 0.5, 0.2501]], "relaxed_in": "r²SCAN", "starting_structure": "a calculated one from the Open Quantum Materials Database"}, "values": {"mean_charges_e": {"Ni": -1.44, "Ru": -2.49, "Al": 1.96}, "mean_basin_volumes_Å3": {"Ni": 17.0, "Ru": 22.4, "Al": 5.5}}, "ground_state": {"method": "r²SCAN", "program": "our DFT code", "energy_above_hull_meV_per_atom": 39, "magnetic_order": "none"}, "notes_on_the_results": {"notes": ["The remaining notes are on the crystal's structure and ground state.", "The crystal lies 39 meV per atom above another structure of this formula, one from OQMD in space group P4/mmm too but with its atoms arranged differently."]}, "run_times": {"this_property": ["Our DFT code, r²SCAN single point with Bader charges (4 atoms, 3,872 k-points): 26 s on 4 vCPUs (Intel Xeon)."]}}